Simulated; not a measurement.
{"formula": "PtAu6Zn10", "space_group": "P-31m", "property": "plasma frequency and Fermi velocity", "method": {"name": "r²SCAN", "program": "The DFT code and BoltzTraP2 26.3.1", "known_error": "In our tests on 28 metals, its plasma frequencies missed the measured ones by 13% in the median and were mostly too high, most of all in the magnets Fe and FeSn, at 1.7 and 2.6 times the measured."}, "notes": ["BoltzTraP2 interpolated the bands from 4631 irreducible k-points. The sums over the Fermi surface are at 300 K, without spin–orbit coupling. The plasma frequency is Drude's, unscreened. All electrons are taken to have one mean free path λ, which isn't calculated. Correlations that make electrons heavier are left out."], "structure": {"cell": {"a": 7.633, "c": 5.306}, "sites": [["Pt", "1a", 0, 0, 0], ["Au", "6k", 0.3834, 0, 0.2297], ["Zn", "2c", "1/3", "2/3", 0], ["Zn", "2d", "1/3", "2/3", 0.5], ["Zn", "6k", 0.2669, 0, 0.7058]], "relaxed_in": "r²SCAN", "starting_structure": "a calculated one from the Alexandria database"}, "values": {"plasma_frequency_eV": 5.8, "rms_fermi_velocity_1e5_m_per_s": 9.09, "resistivity_times_mean_free_path_1e-16_ohm_m2": 14.1, "lowest_plasma_frequency_eV": 5.29, "highest_plasma_frequency_eV": 6.69, "resistivity_times_mean_free_path_along_best_axis_1e-16_ohm_m2": 11.2, "resistivity_times_mean_free_path_along_worst_axis_1e-16_ohm_m2": 16.1}, "ground_state": {"method": "r²SCAN", "program": "dft", "energy_above_hull_meV_per_atom": 39, "magnetic_order": "none"}, "notes_on_the_results": {"notes": ["The plasma frequency is 5.29 eV in the ab plane and 6.69 along c, with a root mean square of 5.80. On their own k-mesh, these sums have 0.25 states per eV and atom at the Fermi level.", "The resistivity times λ is 16.1 × 10⁻¹⁶ Ω m² in the ab plane and 11.2 along c, with a harmonic mean of 14.1."]}, "run_times": {"this_property": ["r²SCAN single point with band energies, 17 runs (17 atoms, 200 k-points): from 10 s (bands at 44 k-points) to 2.1 min (bands at 320 k-points) on 16 vCPUs, summing to 15 min.", "BoltzTraP2, band interpolation and Boltzmann transport, 5 runs (17 atoms): from 8 s (6 bands, 44 irreducible k-points) to 42 s (7 bands, 1,688 irreducible k-points) on 4 vCPUs (AMD EPYC), summing to 99 s.", "BoltzTraP2, band interpolation and Boltzmann transport (17 atoms, 7 bands, 4,631 irreducible k-points): 77 s on 32 vCPUs (AMD EPYC).", "Together these used 4.7 vCPU-hours."]}}